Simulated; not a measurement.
{"formula": "Ta2Nb3W3", "space_group": "Immm", "property": "relaxed structure and formation energy", "method": {"name": "r²SCAN", "program": "our DFT code", "known_error": "On alloys and other crystals with few anions or none in our tests, it missed measured formation enthalpies by 0.05 eV per atom and volumes by 1.5% on average. Its competing phases and elements may have used any of our builds. Put on one zero, their energies agreed within 0.13 meV per atom in nine of ten, but about one magnetic run in fifty ended in another state."}, "notes": ["A learned potential took the relaxation's first steps, and DFT finished it. No distortion of lower symmetry was looked for, except any that an order of spins or orbitals brings, so the crystal may be unstable against one.", "The values with spin–orbit coupling rest on a further run, with no atom moved. All the others leave it out. In our tests on six compounds, our DFT code and VASP differed by 0.01 eV per atom on average in the coupling's effect on the formation energy.", "The hull is built from a list of measured and predicted phases of these elements, in the same method. Most of those were relaxed by a learned potential and then loosely by DFT, which in a few left the potential's cell as it was.", "In our tests the cohesive energies of 22 transition metals missed by 0.4 eV per atom on average, and a compound carries its elements' errors in proportion.", "The states at the Fermi level are averaged over about 0.1 eV.", "A label such as Nb1 counts that element's sites, in the structure's order.", "The formation energy is relative to bcc Ta, bcc Nb and bcc W.", "Our list of phases has no other structure of this formula, so none was compared."], "structure": {"cell": {"a": 3.25, "b": 4.654, "c": 18.121}, "sites": [["Ta", "4i", 0, 0, 0.2467], ["Nb", "2a", 0, 0, 0], ["Nb", "4j", 0.5, 0, 0.3776], ["W", "2c", 0.5, 0.5, 0], ["W", "4j", 0.5, 0, 0.1251]], "relaxed_in": "r²SCAN", "before_relaxation": {"source": "a calculated one from the Alexandria database", "space_group": "Immm", "cell": {"a": 3.265, "b": 4.65, "c": 18.276}, "sites": [["Ta", "4i", 0, 0, 0.2472], ["Nb", "2a", 0, 0, 0], ["Nb", "4j", 0.5, 0, 0.3773], ["W", "2c", 0.5, 0.5, 0], ["W", "4j", 0.5, 0, 0.125]]}}, "values": {"formation_energy_eV_per_atom": -0.032, "energy_above_hull_meV_per_atom": 42, "cohesive_energy_eV_per_atom": 7.42, "band_gap_eV": 0.0, "states_at_fermi_level_per_eV_per_atom": 0.79, "unenhanced_sommerfeld_coefficient_mJ_per_K2_per_mol_of_atoms": 1.85, "density_g_per_cm3": 14.44, "volume_Å3_per_atom": 17.13, "magnetic_order": "none", "formation_energy_with_spin_orbit_eV_per_atom": -0.021, "band_gap_with_spin_orbit_eV": 0.0, "states_at_fermi_level_with_spin_orbit_per_eV_per_atom": 0.79, "dimensions_of_bonding": 3, "is_polar": false, "nearest_neighbours_Å": {"Ta–W": 2.74, "Nb–W": 2.75}, "neighbours": {"Ta": "4 W (2 at 2.74 and 2 at 3.29 Å), 6 Ta (4 at 2.84 and 2 at 3.25 Å) and 4 Nb (2 at 2.88 and 2 at 3.24 Å)", "Nb1": "8 W (4 at 2.79 and 4 at 2.84 Å) and 6 Nb (4 at 3.22 and 2 at 3.25 Å)", "Nb2": "6 W (2 at 2.75 and 4 at 2.84 Å), 4 Ta (2 at 2.88 and 2 at 3.24 Å) and 4 Nb (2 at 3.22 and 2 at 3.25 Å)", "W1": "8 Nb (4 at 2.75 and 4 at 2.84 Å) and 6 W at 3.25 Å", "W2": "4 Ta (2 at 2.74 and 2 at 3.29 Å), 6 Nb (2 at 2.79 and 4 at 2.84 Å) and 4 W at 3.25 Å"}, "lowest_mixture_of_other_formulas": [{"formula": "Ta2W3", "space_group": "I4/mmm", "share_of_atoms": 0.625, "formation_energy_eV_per_atom": -0.117, "structure_is_from": "our own calculations"}, {"formula": "Nb", "share_of_atoms": 0.375}], "energy_above_that_mixture_meV_per_atom": 42}, "notes_on_the_results": {"notes": ["No lower state came from starting with parallel or opposed spins."]}, "run_times": {"relaxation_and_ground_state": ["The learned potential PET-MAD, first guess at the structure, which DFT may not use (8 atoms): 15 s on 4 vCPUs (AMD EPYC).", "Our DFT code, r²SCAN single point, 7 runs (8 atoms): from 9 s (288 k-points, light settings) to 28 s (288 k-points, spin-polarised, light settings) on 4 vCPUs (AMD EPYC), summing to 2.0 min.", "Our DFT code, r²SCAN single point, 4 runs (16 atoms, 144 k-points, spin-polarised, light settings): 16 to 17 s each on 16 vCPUs (AMD EPYC), summing to 67 s.", "Our DFT code, r²SCAN relaxation, 2 runs (8 atoms): 12 s (336 k-points, 7 steps) and 14 s (640 k-points, 5 steps) on 16 vCPUs (AMD EPYC).", "Our DFT code, r²SCAN single point with band energies (8 atoms, 400 k-points, bands at 286 k-points): 12 s on 16 vCPUs (AMD EPYC).", "Our DFT code, r²SCAN single point with density of states (8 atoms, 200 k-points, 1,600-point k-mesh for the density of states): 11 s on 16 vCPUs (AMD EPYC).", "Our DFT code, r²SCAN+SOC single point with density of states (8 atoms, 200 k-points, 1,600-point k-mesh for the density of states): 34 s on 16 vCPUs (AMD EPYC).", "Together these used 49 vCPU-minutes."]}}